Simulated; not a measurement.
{"formula": "YMo6Te8", "space_group": "R-3", "property": "electric field gradients and quadrupole couplings", "method": {"name": "r²SCAN+rVV10", "program": "dft", "known_error": "In our tests on 74 crystals, 83 quadrupole couplings of various elements lay typically 10% from the measured ones, and within 25% four times in five, though small ones can be far off."}, "notes": ["The gradients are for atoms at rest. Vzz is the tensor's principal value of largest size. A coupling is the size of eQVzz/h, for the isotope's tabulated quadrupole moment Q (Stone, IAEA, INDC(NDS)-0833, 2021). A site's number counts its element's sites in the structure's order.", "Spin–orbit coupling is left out, which can move the gradients at and beside Te. In our tests it moved some heavy elements' by next to nothing, and Bi's in Bi₂Se₃ by over half."], "caution": "Some of these results are doubtful; see the notes after them.", "values": {"sites": {"Y": {"Vzz_1e21_V_per_m2": -7.31, "asymmetry": 0.0}, "Mo": {"Vzz_1e21_V_per_m2": -3.62, "asymmetry": 0.69, "Vzz_axis": "at 12° to its shortest bond (to Te)", "isotope": "95Mo", "quadrupole_coupling_size_MHz": 1.92, "highest_NQR_line_MHz": 0.536}, "Te1": {"Vzz_1e21_V_per_m2": 2.81, "asymmetry": 0.0}, "Te2": {"Vzz_1e21_V_per_m2": -15.1, "asymmetry": 0.57}}}, "structure": {"cell": {"a": 10.045, "c": 12.57}, "sites": [["Y", "3a", 0, 0, 0], ["Mo", "18f", 0.0135, 0.161, 0.4111], ["Te", "6c", 0, 0, 0.2363], ["Te", "18f", 0.0075, 0.6368, 0.749]], "relaxed_in": "r²SCAN+rVV10", "starting_structure": "a guess, made by putting other elements into another crystal's structure, and relaxing or resizing it with learned potentials"}, "ground_state": {"method": "r²SCAN+rVV10", "program": "dft", "energy_above_hull_meV_per_atom": 45, "magnetic_order": "none"}, "notes_on_the_results": {"notes": ["By Löwdin's projections, Mo's d orbitals hold 5.37 electrons, and dxy + dx²−y² − (dxz + dyz)/2 − dz² is −0.08, with z along the axis of Vzz. These counts move charge from anions to cations, so they compare only between sites with like neighbours, and to about 0.03 electron. A positive imbalance makes Vzz more positive, but uneven p orbitals, which aren't counted, often outweigh it.", "At Y, Te1 and Te2, a coarser mesh of k-points may change the gradient by up to a quarter, or by 0.04 × 10²¹ V/m² where it is small.", "The remaining notes are on the crystal's structure and ground state.", "The ground state's Fermi level lies about 0.2 eV below a gap of about 0.5 eV, with 1 hole between them for every 15 atoms."]}, "run_times": {"this_property": ["r²SCAN+rVV10 single point with electric field gradients, 2 runs (15 atoms): 11 s (250 k-points) and 32 s (648 k-points) on 16 vCPUs.", "r²SCAN+rVV10 single point (15 atoms, 250 k-points): 14 s on 16 vCPUs (AMD EPYC).", "Together these used 15 vCPU-minutes."]}}